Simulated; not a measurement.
{"formula": "Cs2ZnSn3Se8", "space_group": "P2_12_12_1", "property": "relaxed structure and ground state", "method": {"name": "LAK", "program": "VASP 6.6.1", "in_general": "The crystal is relaxed with density functional theory in VASP, a plane-wave PAW code, using LAK, a meta-GGA functional, with spin. DFT starts from a learned potential's guess (PET-MAD or PET-OMat) where that lies near the starting structure, and from the starting structure too where the guess goes far. A few collinear magnetic orders are tried wherever a moment survives, and the relaxation keeps the starting symmetry unless such an order lowers it. All this is at 0 K, for perfectly ordered crystals, without zero-point energy, spin–orbit coupling, a Hubbard U or long-range dispersion forces. VASP gives the energies, forces and stresses, and our own optimiser moves the atoms and the cell, with the stress corrected for the finite cutoff."}, "structure": {"cell": {"a": 7.986, "b": 13.039, "c": 18.911}, "sites": [["Cs", "4a", 0.2106, 0.1877, 0.1596], ["Cs", "4a", 0.257, 0.1303, 0.5525], ["Zn", "4a", 0.0128, 1.0042, 0.3439], ["Sn", "4a", 0.0053, 0.4854, 0.6493], ["Sn", "4a", 0.2167, 0.4326, 0.9857], ["Sn", "4a", 0.248, 0.4482, 0.321], ["Se", "4a", 0.0033, 0.1114, 0.9592], ["Se", "4a", 0.0065, 0.1176, 0.7464], ["Se", "4a", 0.0315, 0.9026, 0.2306], ["Se", "4a", 0.0373, 0.8809, 0.4456], ["Se", "4a", 0.2324, 0.6226, 0.1555], ["Se", "4a", 0.2168, 0.3604, 0.8578], ["Se", "4a", 0.2267, 0.625, 0.9489], ["Se", "4a", 0.2501, 0.1292, 0.3514]], "relaxed_in": "LAK", "starting_structure": "a measured one from the Crystallography Open Database", "before_relaxation": {"space_group": "P2_12_12_1", "cell": {"a": 7.815, "b": 12.653, "c": 18.375}, "sites": [["Cs", "4a", 0.2308, 0.1818, 0.1561], ["Cs", "4a", 0.2489, 0.1285, 0.5534], ["Zn", "4a", 0.015, 0.9987, 0.3469], ["Sn", "4a", 0.0018, 0.4866, 0.6508], ["Sn", "4a", 0.2285, 0.4298, 0.9851], ["Sn", "4a", 0.2385, 0.4483, 0.3186], ["Se", "4a", 0.0099, 0.1189, 0.9552], ["Se", "4a", 0.0125, 0.1146, 0.7405], ["Se", "4a", 0.0327, 0.8893, 0.2356], ["Se", "4a", 0.0377, 0.8777, 0.4527], ["Se", "4a", 0.2321, 0.62, 0.1561], ["Se", "4a", 0.2399, 0.357, 0.8555], ["Se", "4a", 0.2422, 0.6245, 0.9492], ["Se", "4a", 0.2482, 0.1313, 0.3517]]}}, "values": {"volume_Å3_per_atom": 35.16, "density_g_per_cm3": 4.45, "formation_energy_eV_per_atom": -0.779, "band_gap_eV": 1.74, "least_direct_gap_eV": 1.74, "magnetic_order": "none"}, "measured": ["Measured at an unlisted temperature: a = 7.815 Å, b = 12.653 Å and c = 18.375 Å (Morris et al., Chemistry of Materials, 2013; COD 4001812). The relaxed volume is 8.4% larger. In the measured cell, the relaxed fractional coordinates put every atom within 0.20 Å of its measured place. One Cs atom's nearest Cs in the measured crystal lies at 4.36 Å, and in the relaxed one those two lie 4.62 Å apart. Either the calculation or the measurement may be at fault, since published coordinates are often much less sure than the cell."], "notes_on_the_results": {"notes": ["Relaxed Cs₂ZnSn₃Se₈: space group P2_12_12_1, 56 atoms in the primitive cell, 35.16 Å³ per atom, 4.45 g/cm³", "Neighbours: Cs1 has 9 Se at 3.72 to 4.25 Å [1 more Se at 4.61 Å]. Cs2 has 9 Se at 3.75 to 4.21 Å. Zn has 4 Se at 2.49 to 2.52 Å [ZnSe₄ tetrahedron, angles 101 to 117°]. Sn1, Sn2 and Sn3 have 4 Se at 2.50 to 2.63 Å [SnSe₄ tetrahedron, angles 95 to 117°]. Se1 and Se7 have 2 Sn at 2.58 to 2.63 Å (84 to 99° apart) and 3 Cs at 3.75 to 4.25 Å. Se2 and Se6 have 2 Sn at 2.57 to 2.62 Å (84 to 97° apart) and 2 Cs at 3.90 to 4.18 Å. Se3 has 1 Sn at 2.51 Å, 1 Zn at 2.52 Å (Sn–Se–Zn 99°) and 3 Cs (1 at 3.79, 1 at 3.99 and 1 at 4.20 Å). Se4 and Se8 have 1 Sn at 2.50 to 2.53 Å, 1 Zn at 2.50 to 2.51 Å (Sn–Se–Zn 99 to 103°) and 2 Cs at 3.72 to 4.21 Å. Se5 has 1 Zn at 2.49 Å, 1 Sn at 2.53 Å (Zn–Se–Sn 108°) and 1 Cs at 3.77 Å. The shortest Sn–Sn distance is 3.49 Å and Zn–Sn 3.82 Å.", "DFT ends in this structure both from the starting structure and from a learned potential's guess.", "Formation energy: −0.779 eV per atom, from bcc Cs (space group Im-3m), hcp Zn (space group P6_3/mmc), grey Sn (space group Fd-3m) and trigonal Se (space group P3_121).", "Magnetism: no moments survive from a start with parallel spins.", "Band gap (LAK): 1.74 eV, direct, at Γ."]}, "run_times": {"this_calculation": ["The learned potential PET-MAD, first guess at the structure, which DFT may not use (56 atoms): 26 s on 4 vCPUs (AMD EPYC).", "VASP, LAK single point, 2 runs (56 atoms, 4 k-points, spin-polarised, light settings): 24 to 30 min each on 16 vCPUs (AMD EPYC).", "The learned potential PET-OMat, finite-difference Hessian to precondition DFT's relaxation, 4 runs (56 atoms): 22 to 28 s each on 4 vCPUs, summing to 1.7 min.", "VASP, LAK relaxation, 3 runs (56 atoms, 4 k-points): from 1.8 h (8 steps) to 2.8 h (11 steps) on 16 vCPUs (AMD EPYC), summing to 6.9 h.", "VASP, LAK relaxation (56 atoms, 12 k-points, 8 steps): 1.9 h on 32 vCPUs (Intel Xeon).", "VASP, LAK single point with band energies (56 atoms, 6 k-points, bands at 39 k-points): 3.1 h on 16 vCPUs (AMD EPYC).", "Together these used 235 vCPU-hours."]}}